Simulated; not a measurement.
{"formula": "SrYMnSe4", "space_group": "P2_1/m", "property": "magnetic ground state among collinear orders", "method": {"name": "r²SCAN+rVV10", "program": "dft", "known_error": "On insulators without a U in our tests, it told rightly whether a magnet has a net moment or is an antiferromagnet in 124 of 135, missed measured ordered moments by 0.4 μB on average, and gave an order to 9 of 22 that really have none. Its competing phases and elements may have used any of our builds. Put on one zero, their energies agreed within 0.13 meV per atom in nine of ten, but about one magnetic run in fifty ended in another state."}, "notes": ["The moments are spins alone, and a site's is that within a sphere whose radius is about 0.4 of its atom's shortest bond.", "A label such as Se3 counts that element's sites, in the structure's order.", "Without a U, the gap in r²SCAN+rVV10 of a compound with moments on an open d shell can be several times too narrow."], "caution": "Some of these results are doubtful; see the notes after them.", "structure": {"cell": {"a": 7.082, "b": 6.057, "c": 8.599, "beta": 107.59}, "sites": [["Sr", "2e", 0.2387, 0.25, 0.4406], ["Y", "2e", 0.2404, 0.25, 0.9348], ["Mn", "2e", 0.7467, 0.25, 0.8164], ["Se", "2e", 0.9329, 0.25, 0.6232], ["Se", "2e", 0.9392, 0.25, 0.1011], ["Se", "4f", 0.4783, 0.5126, 0.7686]], "relaxed_in": "r²SCAN+rVV10", "starting_structure": "a calculated one from the Alexandria database"}, "values": {"magnetic_order": "antiferromagnetic", "kind_of_order_is_decided_in_this_method": true, "net_moment_μB_per_formula_unit": 0.0, "site_moments_μB": {"Mn": [3.9, -3.9], "Se3": [0.06, -0.06]}, "list_of_orders": [{"order": "the ground state's order (spins opposed in half of the Mn–Mn pairs at 5.02 Å, half at 6.17 Å and half at 6.29 Å)", "energy_meV_per_magnetic_atom": -90}, {"order": "spins opposed in all of the Mn–Mn pairs at 5.02 Å, none at 6.17 Å and none at 6.29 Å", "energy_meV_per_magnetic_atom": -44}, {"order": "spins opposed in all of the Mn–Mn pairs at 5.02 Å, all at 6.17 Å and all at 6.29 Å", "energy_meV_per_magnetic_atom": -30}, {"order": "spins opposed in none of the Mn–Mn pairs at 5.02 Å, all at 6.17 Å and none at 6.29 Å", "energy_meV_per_magnetic_atom": -16.6}, {"order": "parallel spins", "energy_meV_per_magnetic_atom": 0}]}, "ground_state": {"method": "r²SCAN+rVV10", "program": "dft", "energy_above_hull_meV_per_atom": 102}, "notes_on_the_results": {"notes": ["By their coarse meshes of k-points, the list's energies can be several meV off.", "Spins are opposed in half of the Mn–Mn pairs at 5.02 Å and in all at 6.06 Å. The spins form alternating (110) layers, 4.5 Å apart.", "This is the lowest state found from 16 collinear starts. The list's distances and energies, per Mn, are from rougher runs with fewer k-points, on one structure close to the final one. With the two compared states relaxed and with the full k-points, this state lies 84 meV per Mn below parallel spins. The list leaves out further states, from −3.3 up. In the list, the states at −44, −30, −16.6 and 0 are metals.", "In its magnetic order, a distortion shifts atoms by up to 0.02 Å, which is averaged out in the structure that is given."]}}